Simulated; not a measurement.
{"material": "amorphous SiO₂/largely crystalline HfO₂ with an oxide layer of 50% La and 50% Pa", "family": "dipole layers between amorphous silica and largely crystalline hafnia", "design": {"dopant": "La", "codopant": "Pa", "share": 50}, "added_cations_1e14_per_cm2": {"La": 3.63, "Pa": 3.63}, "method": "Learned potentials made this structure. NEP89 quenched the two films, and PET-MAD relaxed them, and then, with every mass set to 25 u, melted the middle of the stack at 5000 K, held it at 3200 K for 4.5 ps, cooled it to 1400 K in 9 ps and then to 100 K, and relaxed it. r²SCAN at 500 eV (PAW, Γ point, dipole correction) then relaxed it for up to 12 steps, towards 0.12 eV/Å. Atoms tagged 0 stayed where the potentials put them, and those tagged 2 moved as one body. The undoped stacks' and crystalline oxides' values were calculated beforehand in the DFT code, with the same PAW files. A threshold shift is the vacuum step of a blank, which is the same stack with a layer of HfO₂, less this stack's.", "check_against_measurements": "This method missed its check: for six elements, differences between mean shifts were 0.32 V off, where 0.25 was allowed and predicting no change gives 0.44. That supports a large change's direction, and not its size. The other quantities are unchecked. No measured shift was compared for Pa.", "limits": "There is no silicon channel, gate metal or fixed charge, and the layer was put at the interface by hand. The potentials have no explicit long-range electrostatics. PET-MAD's energies favour large dipoles more than r²SCAN's do, so it probably exaggerates differences between layers. The slab's free faces can set its gap. The melt's height is fixed by an assumed volume for each oxide, which the added thickness mostly repeats.", "note": "This is one small glass. Its step scatters from glass to glass by 0.6 to 1.2 V, depending on the layer, so only the mean of many is a prediction. A state's shares are as the DFT code divides it among the atoms, and another division would give other shares.", "zero_of_the_shifts": "The blank only adds HfO₂ to HfO₂, which should shift nothing, yet its vacuum step lies 0.26 ± 0.05 V from that of the stack with no layer, for an unknown cause. So the zero of these shifts is unsure by about that much, and those from the blank were mostly more negative than the measured ones.", "threshold_shift_of_all_cells_V": {"mean": -0.387, "standard_error": 0.07, "cells": 128, "mean_from_the_stack_with_no_layer": -0.122}, "r2SCAN": {"vacuum_step_hafnia_less_silica_eV": -1.774, "slab_gap_eV": 2.598, "highest_filled_state_shares": {"O": 0.95, "Si": 0.03, "Hf": 0.0, "Pa": 0.0, "La": 0.02}, "lowest_empty_state_shares": {"O": 0.11, "Si": 0.0, "Hf": 0.01, "Pa": 0.88, "La": 0.0}, "threshold_shift_V": 0.312, "largest_force_left_eV_per_angstrom": 0.484, "dopants": {"La": {"effective_coordination_number": 5.05, "oxygen_bond_angstrom": 2.396, "share_of_its_oxygens_on_Si": 0.43, "share_of_its_oxygens_on_Hf": 0.57}, "Pa": {"effective_coordination_number": 5.92, "oxygen_bond_angstrom": 2.214, "share_of_its_oxygens_on_Si": 0.32, "share_of_its_oxygens_on_Hf": 0.73}}, "Si_O_Si_bridges": 40, "oxygens_on_one_Si": 16, "O_O_bonds": 0}, "structure_from_the_learned_potentials": {"cell_angstrom": [10.5, 10.5, 30.0], "elements": "O Si O O O O O O O O O O O Si Si Si O O Si Si O O O O Si Si O Si Si O Si O Si O O O O Si O Si Si O O O Si O O O O O Si O O O O O O O Si O Si O Si O O Si Si Si Si O O O Hf O O Hf Hf O O O O O O O O O O O O Hf O O O Hf O Hf O O O O O O Hf O Hf O O Hf Hf Hf O O Hf O O O Hf Hf O O O O Hf O Hf Hf O Hf O Hf O Hf O O Hf Hf O O O Hf O O O Hf Pa O O O O O La O Pa La O O O O La O O Pa O La Pa O O O", "tags": "011001110001000011001101111100011001001110000010100101100001111000110011111211222221112122211112112122211122112122221122112121221122211222111212111111111111111111111111", "positions_angstrom": [[9.02, 7.674, 6.223], [8.083, 0.343, 11.604], [0.398, 3.727, 15.411], [6.569, 7.898, 8.833], [5.704, 0.952, 7.875], [7.385, 10.253, 17.213], [0.273, 3.949, 12.788], [9.874, 4.269, 10.166], [7.184, 9.766, 6.285], [5.627, 4.313, 5.657], [6.888, 3.154, 7.542], [1.494, 5.919, 14.248], [9.786, 10.264, 6.183], [10.114, 6.482, 6.561], [3.222, 9.884, 6.503], [6.782, 3.162, 5.914], [3.552, 4.255, 10.664], [1.851, 1.248, 17.131], [4.653, 4.762, 6.923], [9.652, 3.538, 6.198], [5.574, 6.038, 10.477], [3.693, 10.456, 13.504], [3.261, 10.345, 8.055], [5.35, 2.507, 9.94], [2.866, 1.331, 13.197], [4.226, 5.625, 11.301], [2.767, 1.753, 9.764], [0.28, 4.831, 14.19], [9.175, 4.836, 8.82], [6.327, 1.685, 5.423], [5.993, 0.391, 6.351], [9.684, 0.456, 11.266], [3.844, 2.663, 10.598], [0.166, 2.249, 6.056], [3.303, 5.57, 6.498], [5.187, 9.543, 18.851], [5.41, 5.811, 7.889], [2.508, 6.942, 6.915], [7.281, 10.148, 10.368], [7.594, 2.923, 12.944], [7.777, 8.785, 9.579], [2.224, 7.022, 8.508], [3.272, 8.268, 6.423], [9.987, 6.098, 8.153], [8.67, 9.215, 6.714], [1.891, 0.118, 5.882], [1.592, 9.952, 10.343], [4.352, 3.371, 7.759], [7.927, 10.101, 13.075], [10.084, 5.055, 5.751], [0.534, 0.724, 6.585], [10.098, 6.189, 11.819], [1.067, 7.062, 6.204], [3.785, 2.124, 12.124], [4.824, 5.32, 12.79], [8.748, 9.251, 8.335], [8.274, 3.358, 5.342], [9.363, 3.619, 7.781], [5.638, 2.512, 8.348], [7.436, 1.813, 11.788], [9.731, 4.633, 11.74], [3.884, 6.905, 16.773], [3.677, 9.586, 14.848], [4.597, 10.316, 5.783], [0.81, 0.624, 8.215], [6.348, 6.304, 9.088], [5.277, 4.536, 14.105], [0.622, 10.32, 11.694], [2.168, 0.381, 9.105], [7.698, 5.417, 9.084], [8.529, 7.957, 10.724], [0.394, 8.876, 12.358], [5.576, 7.192, 15.688], [5.843, 1.565, 19.544], [7.07, 8.472, 21.028], [2.027, 0.756, 24.226], [2.363, 4.531, 20.372], [4.111, 8.036, 14.515], [3.776, 7.155, 24.657], [3.776, 9.962, 24.598], [7.275, 9.964, 24.606], [7.278, 1.905, 24.656], [3.777, 4.712, 24.603], [0.359, 8.762, 21.03], [8.978, 6.461, 17.012], [3.749, 8.795, 20.987], [9.017, 4.759, 22.65], [1.959, 3.41, 18.775], [9.026, 7.48, 22.842], [9.026, 0.758, 24.228], [5.525, 10.007, 22.644], [3.318, 0.86, 19.931], [9.256, 6.539, 19.959], [7.703, 1.604, 18.453], [4.327, 5.162, 19.485], [2.027, 6.007, 24.23], [3.831, 3.306, 21.048], [7.161, 3.924, 21.058], [9.016, 10.008, 22.644], [0.588, 0.47, 19.496], [7.275, 4.715, 24.611], [5.526, 4.759, 22.649], [5.528, 0.757, 24.23], [7.058, 3.685, 18.445], [8.978, 4.513, 20.401], [1.765, 6.314, 19.611], [3.776, 1.903, 24.656], [0.278, 3.343, 23.13], [2.063, 9.911, 20.515], [0.235, 2.37, 19.003], [2.024, 4.754, 22.648], [8.46, 2.267, 14.169], [3.779, 8.592, 23.127], [2.027, 2.228, 22.838], [5.527, 7.48, 22.844], [2.024, 10.003, 22.643], [2.221, 7.081, 15.686], [0.164, 6.341, 18.288], [0.274, 9.962, 24.596], [0.278, 7.155, 24.656], [9.47, 9.703, 15.756], [2.658, 2.102, 14.59], [0.277, 8.592, 23.126], [0.377, 3.724, 20.898], [7.277, 3.348, 23.133], [8.981, 8.74, 20.38], [7.278, 7.156, 24.658], [3.778, 3.344, 23.13], [6.38, 7.433, 17.502], [5.575, 3.648, 19.89], [0.278, 1.903, 24.655], [9.025, 6.009, 24.233], [5.529, 2.23, 22.844], [9.518, 8.752, 18.446], [8.114, 8.253, 16.978], [5.528, 6.008, 24.234], [9.027, 2.232, 22.842], [0.276, 4.713, 24.601], [2.4, 9.337, 18.488], [5.953, 10.163, 20.532], [1.692, 5.47, 16.953], [2.027, 7.477, 22.84], [9.612, 1.579, 17.477], [7.276, 8.597, 23.13], [2.449, 3.464, 16.273], [7.126, 2.072, 16.417], [4.004, 4.396, 15.082], [1.439, 0.915, 12.545], [3.106, 6.738, 11.369], [6.153, 3.237, 13.661], [1.207, 7.326, 10.417], [7.86, 10.478, 19.863], [0.612, 9.996, 17.22], [4.124, 7.365, 19.038], [2.189, 9.297, 15.487], [8.214, 4.248, 12.243], [8.929, 2.462, 19.852], [9.921, 4.428, 18.45], [8.924, 7.727, 13.032], [4.673, 10.248, 15.959], [6.315, 5.466, 15.009], [3.988, 0.653, 17.968], [9.358, 5.579, 14.432], [8.441, 4.286, 16.31], [7.637, 0.486, 15.226], [0.788, 7.793, 16.9], [4.162, 2.646, 17.376], [7.206, 8.336, 15.127]]}, "structure_after_r2SCAN": {"cell_angstrom": [10.5, 10.5, 30.0], "elements": "O Si O O O O O O O O O O O Si Si Si O O Si Si O O O O Si Si O Si Si O Si O Si O O O O Si O Si Si O O O Si O O O O O Si O O O O O O O Si O Si O Si O O Si Si Si Si O O O Hf O O Hf Hf O O O O O O O O O O O O Hf O O O Hf O Hf O O O O O O Hf O Hf O O Hf Hf Hf O O Hf O O O Hf Hf O O O O Hf O Hf Hf O Hf O Hf O Hf O O Hf Hf O O O Hf O O O Hf Pa O O O O O La O Pa La O O O O La O O Pa O La Pa O O O", "tags": "011001110001000011001101111100011001001110000010100101100001111000110011111211222221112122211112112122211122112122221122112121221122211222111212111111111111111111111111", "positions_angstrom": [[9.02, 7.674, 6.223], [8.161, 0.316, 11.607], [0.738, 3.551, 15.372], [6.569, 7.898, 8.833], [5.704, 0.952, 7.875], [7.881, 10.121, 17.144], [0.506, 3.842, 12.693], [9.947, 4.245, 10.118], [7.184, 9.766, 6.285], [5.627, 4.313, 5.657], [6.888, 3.154, 7.542], [1.783, 5.707, 14.217], [9.786, 10.264, 6.183], [10.114, 6.482, 6.561], [3.222, 9.884, 6.503], [6.782, 3.162, 5.914], [3.526, 4.207, 10.573], [2.324, 1.035, 17.258], [4.653, 4.762, 6.923], [9.652, 3.538, 6.198], [5.566, 6.028, 10.471], [3.832, 10.308, 13.394], [3.261, 10.345, 8.055], [5.387, 2.499, 9.938], [3.015, 1.195, 13.114], [4.233, 5.527, 11.268], [2.77, 1.742, 9.755], [0.565, 4.636, 14.147], [9.175, 4.836, 8.82], [6.327, 1.685, 5.423], [5.993, 0.391, 6.351], [9.756, 0.502, 11.241], [3.871, 2.632, 10.559], [0.166, 2.249, 6.056], [3.303, 5.57, 6.498], [5.82, 9.275, 18.681], [5.41, 5.811, 7.889], [2.508, 6.942, 6.915], [7.344, 10.095, 10.408], [7.805, 2.851, 12.95], [7.803, 8.744, 9.574], [2.224, 7.022, 8.508], [3.272, 8.268, 6.423], [9.987, 6.098, 8.153], [8.67, 9.215, 6.714], [1.891, 0.118, 5.882], [1.618, 9.942, 10.342], [4.352, 3.371, 7.759], [8.124, 10.04, 13.073], [10.084, 5.055, 5.751], [0.534, 0.724, 6.585], [10.256, 6.108, 11.812], [1.067, 7.062, 6.204], [3.887, 2.046, 12.07], [4.835, 4.975, 12.673], [8.748, 9.251, 8.335], [8.274, 3.358, 5.342], [9.363, 3.619, 7.781], [5.638, 2.512, 8.348], [7.429, 1.752, 11.821], [9.921, 4.548, 11.703], [4.317, 6.873, 16.674], [3.875, 9.329, 14.647], [4.597, 10.316, 5.783], [0.81, 0.624, 8.215], [6.348, 6.304, 9.088], [5.538, 4.604, 14.056], [0.659, 10.302, 11.685], [2.168, 0.381, 9.105], [7.698, 5.417, 9.084], [8.556, 7.868, 10.685], [0.401, 8.87, 12.351], [5.899, 7.498, 15.576], [6.299, 1.364, 19.286], [7.781, 8.275, 20.886], [2.704, 0.3, 24.133], [3.016, 4.206, 20.324], [4.22, 7.768, 14.278], [4.453, 6.699, 24.564], [4.453, 9.506, 24.505], [7.952, 9.508, 24.513], [7.955, 1.449, 24.563], [4.454, 4.257, 24.51], [0.99, 8.372, 20.933], [9.547, 6.318, 17.091], [4.458, 8.37, 20.895], [9.694, 4.303, 22.557], [2.691, 3.126, 18.664], [9.702, 7.024, 22.749], [9.703, 0.302, 24.135], [6.202, 9.551, 22.552], [4.203, 0.326, 20.074], [9.988, 5.994, 19.893], [8.254, 1.438, 18.404], [4.986, 4.872, 19.561], [2.704, 5.551, 24.137], [4.44, 2.881, 20.962], [7.895, 3.366, 21.037], [9.692, 9.552, 22.551], [1.203, 0.189, 19.68], [7.951, 4.259, 24.518], [6.202, 4.303, 22.556], [6.205, 0.302, 24.137], [7.655, 3.512, 18.508], [9.657, 4.097, 20.323], [2.441, 5.957, 19.526], [4.453, 1.447, 24.563], [0.954, 2.888, 23.037], [2.698, 9.491, 20.464], [0.962, 2.012, 18.861], [2.701, 4.299, 22.555], [8.829, 2.099, 13.995], [4.455, 8.137, 23.034], [2.704, 1.772, 22.746], [6.204, 7.024, 22.752], [2.701, 9.548, 22.55], [2.635, 6.833, 15.603], [0.74, 5.949, 18.32], [0.951, 9.506, 24.503], [0.954, 6.699, 24.563], [10.032, 9.381, 15.713], [2.905, 1.971, 14.522], [0.954, 8.136, 23.033], [1.082, 3.302, 20.773], [7.954, 2.892, 23.04], [9.579, 9.031, 20.424], [7.955, 6.7, 24.566], [4.454, 2.888, 23.037], [6.84, 7.153, 17.358], [6.208, 3.367, 20.013], [0.955, 1.448, 24.562], [9.702, 5.553, 24.14], [6.206, 1.774, 22.751], [9.927, 8.722, 18.463], [8.565, 8.042, 17.015], [6.205, 5.552, 24.141], [9.704, 1.776, 22.749], [0.952, 4.257, 24.508], [3.014, 9.125, 18.424], [6.324, 9.935, 20.463], [2.273, 5.178, 16.844], [2.704, 7.022, 22.748], [10.24, 1.021, 17.432], [7.953, 8.141, 23.037], [2.875, 3.238, 16.206], [7.932, 1.987, 16.402], [4.393, 4.325, 15.167], [1.53, 0.831, 12.577], [3.134, 6.648, 11.441], [6.536, 3.301, 13.881], [1.292, 7.328, 10.429], [8.27, 10.514, 19.987], [1.113, 9.676, 17.184], [4.756, 7.028, 18.91], [2.448, 9.133, 15.413], [8.421, 4.152, 12.221], [9.642, 2.123, 19.662], [10.594, 4.015, 18.272], [8.973, 7.596, 12.963], [5.063, 9.654, 15.737], [6.489, 5.824, 14.624], [4.537, 0.378, 17.927], [9.644, 5.39, 14.411], [8.788, 4.265, 16.291], [8.459, 0.361, 15.237], [1.366, 7.52, 17.046], [4.718, 2.134, 16.968], [7.74, 8.316, 15.152]]}, "run_times": ["melt and quench of 2 cells with the learned potential PET-MAD, 64 runs (168 atoms): 1,933 to 6,230 s each on 4 vCPUs (AMD EPYC, Intel Xeon).", "r²SCAN relaxation, 128 runs (168 atoms): 371 to 2,107 s each on 16 vCPUs (AMD EPYC, Intel Xeon).", "HSE06 single point, 4 runs (168 atoms): 621 to 896 s each on 16 vCPUs (AMD EPYC, Intel Xeon)."]}